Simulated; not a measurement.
{"formula": "BaSrPd", "space_group": "P3m1", "property": "electric field gradients and quadrupole couplings", "method": {"name": "r²SCAN+rVV10", "program": "our DFT code", "known_error": "In our tests on 74 crystals, 83 quadrupole couplings of various elements lay typically 10% from the measured ones, and within 25% four times in five, though small ones can be far off."}, "notes": ["The gradients are for atoms at rest. Vzz is the tensor's principal value of largest size. A coupling is the size of eQVzz/h, for the isotope's tabulated quadrupole moment Q (Stone, IAEA, INDC(NDS)-0833, 2021).", "The gradient at Pd is what is left of large parts that cancel. In our repeats of gradients over 0.3 × 10²¹ V/m² that passed our other checks, our DFT code's and VASP's sizes differed by over a quarter at 3 of 36 sites of Pd and 12 of 55 of Pt."], "caution": "Some of these results are doubtful; see the notes after them.", "structure": {"cell": {"a": 4.452, "c": 7.33}, "sites": [["Ba", "1a", 0, 0, 0], ["Sr", "1b", "1/3", "2/3", 0.463], ["Pd", "1c", "2/3", "1/3", 0.2378]], "relaxed_in": "r²SCAN+rVV10", "starting_structure": "a calculated one from the Alexandria database"}, "values": {"sites": {"Ba": {"Vzz_1e21_V_per_m2": -2.28, "asymmetry": 0.0, "Vzz_axis": "along c", "isotope": "137Ba", "quadrupole_coupling_size_MHz": 13.0, "highest_NQR_line_MHz": 6.51}, "Sr": {"Vzz_1e21_V_per_m2": 0.65, "asymmetry": 0.0, "isotope": "87Sr", "quadrupole_coupling_size_MHz": 4.79, "highest_NQR_line_MHz": 0.799}, "Pd": {"Vzz_1e21_V_per_m2": -0.2, "asymmetry": 0.0, "isotope": "105Pd", "quadrupole_coupling_size_MHz": 3.12, "highest_NQR_line_MHz": 0.935}}}, "ground_state": {"method": "r²SCAN+rVV10", "program": "our DFT code", "energy_above_hull_meV_per_atom": 39, "magnetic_order": "none"}, "notes_on_the_results": {"notes": ["At Sr and Pd, a coarser mesh of k-points may change the gradient by up to a quarter, or by 0.04 × 10²¹ V/m² where it is small."]}, "run_times": {"this_property": ["Our DFT code, r²SCAN+rVV10 single point with electric field gradients, 2 runs (3 atoms): 14 s (3,564 k-points) and 20 s (10,000 k-points) on 16 vCPUs (AMD EPYC)."]}}